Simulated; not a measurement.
{"formula": "CeOs4P12", "space_group": "Im-3", "property": "the elastic constants, and the bulk, shear and Young's moduli, in a hybrid", "method": {"name": "small strains in a hybrid, starting from the crystal as relaxed in r²SCAN0", "program": "dft", "run_in": "r²SCAN0", "as_run": ["There are no reliable elastic constants in r²SCAN0. A cell's moments in r²SCAN differ between the two k-meshes, so it can't correct for the coarse k-mesh."], "in_general": "The crystal is strained slightly along each independent direction, in the hybrid that relaxed it and its own magnetic order. Each cell's atoms are relaxed on a coarse k-mesh, and r²SCAN's change of stress on a fine one corrects for that, except in a magnetic or correlated insulator, or where a strain nearly closes r²SCAN's gap. The moduli are Hill's means at 0 K. The DFT code relaxes the crystal and each strained cell's atoms, and gives the stresses. Our own scripts combine them and fit the constants."}, "caution": "Some of these results are doubtful; see the notes after them.", "values": {"bulk_modulus_in_GPa": null, "shear_modulus_in_GPa": null, "Young's_modulus_in_GPa": null}, "structure": {"cell": {"a": 8.042}, "sites": [["Ce", "2a", 0, 0, 0], ["Os", "8c", 0.25, 0.25, 0.25], ["P", "24g", 0, 0.1432, 0.3579]], "relaxed_in": "r²SCAN0", "starting_structure": "a calculated one from the Materials Project"}, "notes_on_the_results": {"notes": ["There are no reliable elastic constants in r²SCAN0. A cell's moments in r²SCAN differ between the two k-meshes, so it can't correct for the coarse k-mesh.", "A linear fit to the stresses all the same gives, in GPa, C₁₁ = 399, C₁₂ = 107, C₄₄ = 140 (atoms relaxed under strains of about 2%). Hill's mean of those gives a bulk modulus of 204 GPa and a shear modulus of 142 GPa. These numbers may be far off, and don't count as results."]}, "run_times": {"this_calculation": ["r²SCAN relaxation in a fixed cell for the elastic constants, 6 runs (34 atoms, 7×7×7 k-mesh, spin-polarised): from 3.2 min to 32 min (both of those: 5 steps) on 16 vCPUs, summing to 77 min.", "r²SCAN0 relaxation in a fixed cell for the elastic constants, 3 runs (34 atoms, 2×2×2 k-mesh, spin-polarised): from 12 min to 55 min (both of those: 4 steps) on 16 vCPUs, summing to 1.8 h.", "r²SCAN single point for the elastic constants, 6 runs (34 atoms, 2×2×2 k-mesh, spin-polarised): 2.2 to 6.6 min each on 4 vCPUs (Intel Xeon), summing to 25 min.", "r²SCAN single point for the elastic constants, 6 runs (34 atoms, 7×7×7 k-mesh, spin-polarised): 2.9 to 20 min each on 16 vCPUs, summing to 62 min.", "Together these used 67 vCPU-hours."]}}